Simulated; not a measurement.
{"formula": "Mg4NiRh", "space_group": "P4/mmm", "property": "relaxed structure and formation energy", "method": {"name": "r²SCAN", "program": "dft", "known_error": "On magnetic metals in our tests, it missed measured formation enthalpies by 0.08 eV per atom and volumes by 2% on average. Its competing phases and elements may have used any of our builds. Put on one zero, their energies agreed within 0.13 meV per atom in nine of ten, but about one magnetic run in fifty ended in another state."}, "notes": ["A learned potential took the relaxation's first steps, and DFT finished it. No distortion of lower symmetry was looked for, except any that an order of spins or orbitals brings, so the crystal may be unstable against one.", "The hull is built from a list of measured and predicted phases of these elements, in the same method. Most of those were relaxed by a learned potential and then loosely by DFT, which in a few left the potential's cell as it was.", "In our tests the cohesive energies of 22 transition metals missed by 0.4 eV per atom on average, and a compound carries its elements' errors in proportion.", "The states at the Fermi level are averaged over about 0.1 eV.", "A label such as Mg1 counts that element's sites, in the structure's order.", "The formation energy is relative to hcp Mg, ferromagnetic fcc Ni and fcc Rh.", "Our list of phases has no other structure of this formula, so none was compared."], "caution": "Some of these results are doubtful; see the notes after them.", "structure": {"cell": {"a": 3.132, "c": 10.244}, "sites": [["Mg", "2g", 0, 0, 0.3576], ["Mg", "2h", 0.5, 0.5, 0.1421], ["Ni", "1a", 0, 0, 0], ["Rh", "1d", 0.5, 0.5, 0.5]], "relaxed_in": "r²SCAN", "before_relaxation": {"source": "a calculated one from the Alexandria database", "space_group": "P4/mmm", "cell": {"a": 3.173, "c": 10.155}, "sites": [["Mg", "2g", 0, 0, 0.3555], ["Mg", "2h", 0.5, 0.5, 0.1423], ["Ni", "1a", 0, 0, 0], ["Rh", "1d", 0.5, 0.5, 0.5]]}}, "values": {"formation_energy_eV_per_atom": -0.25, "energy_above_hull_meV_per_atom": 28, "cohesive_energy_eV_per_atom": 3.07, "band_gap_eV": 0.0, "states_at_fermi_level_per_eV_per_atom": 0.35, "unenhanced_sommerfeld_coefficient_mJ_per_K2_per_mol_of_atoms": 0.83, "density_g_per_cm3": 4.28, "volume_Å3_per_atom": 16.74, "magnetic_order": "antiferromagnetic", "kind_of_order_is_decided_in_this_method": false, "net_moment_μB_per_formula_unit": 0.0, "dimensions_of_bonding": 3, "is_polar": false, "nearest_neighbours_Å": {"Mg–Ni": 2.65, "Mg–Rh": 2.65}, "neighbours": {"Mg1": "4 Rh at 2.65 Å and 9 Mg (1 at 2.92 and 8 at 3.13 Å)", "Mg2": "4 Ni at 2.65 Å and 9 Mg (1 at 2.91 and 8 at 3.13 Å)", "Ni": "8 Mg at 2.65 Å [cube]", "Rh": "8 Mg at 2.65 Å and 4 Rh at 3.13 Å"}, "shortest_distances_of_other_pairs_Å": {"Ni–Ni": 3.13}, "lowest_mixture_of_other_formulas": [{"formula": "Mg44Rh7", "space_group": "F-43m", "share_of_atoms": 0.425, "formation_energy_eV_per_atom": -0.228, "structure_is_from": "the Materials Project"}, {"formula": "Mg2Rh", "space_group": "I4/mmm", "share_of_atoms": 0.325, "formation_energy_eV_per_atom": -0.429, "structure_is_from": "the Materials Project"}, {"formula": "MgNi2", "space_group": "P6_3/mmc", "share_of_atoms": 0.25, "formation_energy_eV_per_atom": -0.167, "structure_is_from": "the Materials Project"}], "energy_above_that_mixture_meV_per_atom": 28}, "notes_on_the_results": {"notes": ["The magnetic order is undecided, since the lowest states are too close to rank with confidence. DFT often gives a metal weak moments that the real one lacks, so this one's may not be real."]}, "run_times": {"relaxation_and_ground_state": ["The learned potential PET-OMat, first guess at the structure, which DFT may not use (6 atoms): 9 s on 4 vCPUs (Intel Xeon).", "r²SCAN single point, 11 runs: from 4 s (6 atoms, 100 k-points, spin-polarised) to 18 s (12 atoms, 192 k-points, spin-polarised, light settings) on 4 vCPUs (AMD EPYC), summing to 1.9 min.", "r²SCAN single point (12 atoms, 484 k-points, spin-polarised): 13 s on 16 vCPUs (Intel Xeon).", "r²SCAN relaxation, 5 runs (spin-polarised): from 6 s (6 atoms, 392 k-points, 5 steps) to 14 s (12 atoms, 484 k-points, 6 steps) on 16 vCPUs, summing to 50 s.", "r²SCAN single point (12 atoms, 200 k-points, spin-polarised, light settings): 58 s on 4 vCPUs (AMD EPYC).", "r²SCAN single point with band energies (12 atoms, 484 k-points, bands at 126 k-points, spin-polarised): 16 s on 16 vCPUs (AMD EPYC).", "Together these used 33 vCPU-minutes."]}}